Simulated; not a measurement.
{"formula": "Ti4VS8", "space_group": "R-3m", "property": "plasma frequency and Fermi velocity", "method": {"name": "r²SCAN", "program": "The DFT code and BoltzTraP2 26.3.1", "known_error": "In our tests on 28 metals, its plasma frequencies missed the measured ones by 13% in the median and were mostly too high, most of all in the magnets Fe and FeSn, at 1.7 and 2.6 times the measured."}, "notes": ["BoltzTraP2 interpolated the bands from 670 irreducible k-points. The sums over the Fermi surface are at 300 K, without spin–orbit coupling. The plasma frequency is Drude's, unscreened. All electrons are taken to have one mean free path λ, which isn't calculated. Correlations that make electrons heavier are left out.", "These are the figures of the magnetic order that is given, and can change much with that order.", "The remaining notes are on the crystal's structure and ground state.", "Without a U, r²SCAN can turn an insulating sulfide or selenide with moments into a metal, as r²SCAN did GaV₄S₈ in our tests, though most such metals had no gap in HSE06 either.", "r²SCAN can give a metal moments that are too large, or that the real one lacks, and can choose the wrong order."], "values": {"plasma_frequency_eV": 2.06, "rms_fermi_velocity_1e5_m_per_s": 2.92, "resistivity_times_mean_free_path_1e-16_ohm_m2": 37.3, "lowest_plasma_frequency_eV": 1.01, "highest_plasma_frequency_eV": 2.42, "resistivity_times_mean_free_path_along_best_axis_1e-16_ohm_m2": 27.2, "resistivity_times_mean_free_path_along_worst_axis_1e-16_ohm_m2": 146, "spin_polarisation_of_current_percent": -99}, "structure": {"cell": {"a": 6.876, "c": 17.48}, "sites": [["Ti", "3a", 0, 0, 0], ["Ti", "9e", 0.5, 0, 0], ["V", "3b", 0, 0, 0.5], ["S", "6c", 0, 0, 0.2542], ["S", "18h", 0.1664, 0.8336, 0.0823]], "relaxed_in": "r²SCAN", "starting_structure": "a calculated one from the Alexandria database"}, "ground_state": {"method": "r²SCAN", "program": "dft", "energy_above_hull_meV_per_atom": 38, "magnetic_order": "ferrimagnetic"}, "notes_on_the_results": {"notes": ["The plasma frequency is 2.42 eV in the ab plane and 1.01 along c, with a root mean square of 2.06.", "The resistivity times λ is 27.2 × 10⁻¹⁶ Ω m² in the ab plane and 146 along c, with a harmonic mean of 37.3.", "The mean plasma frequency is 0.13 eV for the majority spin and 2.05 eV for the minority spin, which add in squares. In these sums the two spins have 0.01 and 0.34 states per eV and atom, with root-mean-square velocities of 1.14 and 2.95 × 10⁵ m/s. With one relaxation time, the current's spin polarisation is 99%, in favour of the minority spin.", "The remaining notes are on the crystal's structure and ground state.", "The crystal lies 38 meV per atom above another structure of this formula, one built by analogy with a form of FeTi₄S₈, in space group C2/m."]}, "run_times": {"this_property": ["r²SCAN single point with band energies, 7 runs (13 atoms, 7×7×7 k-mesh, spin-polarised): from 14 s (bands at 44 k-points) to 47 s (bands at 670 k-points) on 16 vCPUs (AMD EPYC), summing to 3.1 min.", "BoltzTraP2, band interpolation and Boltzmann transport, 4 runs (13 atoms, 13 bands): from 5 s (44 irreducible k-points) to 9 s (670 irreducible k-points) on 4 vCPUs (AMD EPYC), summing to 26 s.", "Together these used 51 vCPU-minutes."]}}